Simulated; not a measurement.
{"formula": "Na6MnBr8", "space_group": "Fm-3m", "property": "orbital make-up of the electronic states", "method": {"name": "r²SCAN+U+rVV10 (U = 1.7 eV on Mn), with Löwdin's projections of the states", "program": "our DFT code", "known_error": "In our tests on eleven compounds of Cr to Ni, VASP's U, which acts on other orbitals than our DFT code's, gave the d states 1 to 9 points more of the valence edge, in one made the lowest empty state another band's, and moved the d states' centre up by up to 0.4 eV and the anion's p down by up to 0.6 in the five where those were compared, while another choice of orbitals often changes a share by 10 to 60% of itself."}, "notes": ["Our DFT code projects the states on free atoms' orbitals, made orthogonal by Löwdin's method, and our own script averages over energy, so counts and shares are approximate.", "A shell's centre is the mean energy of the middle 80% of its filled states, over all its element's atoms, and its marks are the means around their 10% and 90% points. Its count includes its share of the bonds, so a formally empty shell has one too.", "Energies are from the valence-band top, and states are counted down to −12 eV, or −17 for Br 4p. A shell may have gaps between its marks, so its centre is a mean and needn't be a level. Weight in a distant band can pull a mark far out, and the centre too.", "The U lowers the filled states of the shell that it acts on and raises the empty ones, so these figures depend on its size.", "The shares of the highest filled and the lowest empty state are means over any states that are degenerate with them. Those within 0.3 eV can differ, since a flatter band nearby can outweigh that state.", "The rest of the states lies in shells that aren't named, such as most elements' outer s, or in no orbital, as between the atoms. At the lowest empty state it is so large that the named shells are a poor description. Most metals' empty p shells aren't projected on, so their neighbours' counts and shares take in part of that weight.", "These states are calculated without spin–orbit coupling, which would split Br 4p.", "The remaining notes are on the crystal's structure and ground state.", "In our tests on five chlorides and bromides, the gap in r²SCAN with a U was up to 1.5 eV too narrow.", "r²SCAN+U+rVV10 can choose the wrong magnetic order, or give one to a crystal that really has none."], "structure": {"cell": {"a": 11.714}, "sites": [["Na", "24d", 0, 0.25, 0.25], ["Mn", "4a", 0, 0, 0], ["Br", "8c", 0.25, 0.25, 0.25], ["Br", "24e", 0.2329, 0, 0]], "relaxed_in": "r²SCAN+U+rVV10 (U = 1.7 eV on Mn)", "starting_structure": "a calculated one, made by putting other elements into a structure from the Materials Project or the Crystallography Open Database and relaxing it with the learned potential PET-OMat"}, "values": {"filled_shells": {"Mn 3d": {"electrons_per_atom": 5.2, "centre_eV": -3.06, "lower_mark_eV": -3.6, "upper_mark_eV": -0.9}, "Br 4p": {"electrons_per_atom": 5.7, "centre_eV": -1.66, "lower_mark_eV": -2.8, "upper_mark_eV": -0.9}}, "shares_within_0.3_eV_of_the_valence_band_top_percent": {"Br 4p": 77, "Mn 3d": 22, "the rest": 1}, "shares_within_0.3_eV_of_the_conduction_band_bottom_percent": {"Mn 3d": 89, "Br 4p": 2, "the rest": 9}, "shares_of_the_highest_filled_state_percent": {"Br 4p": 78, "Mn 3d": 21, "the rest": 1}, "shares_of_the_lowest_empty_state_percent": {"Br 4p": 5, "the rest": 95}}, "ground_state": {"method": "r²SCAN+U+rVV10", "program": "our DFT code", "energy_above_hull_meV_per_atom": 3, "magnetic_order": "antiferromagnetic"}, "notes_on_the_results": {"notes": ["The remaining notes are on the crystal's structure and ground state.", "The spins lie 8.3 Å or more apart and hardly couple, so they would be paramagnetic at all but the lowest temperatures."]}, "run_times": {"this_property": ["Our DFT code, r²SCAN+U+rVV10 single point with density of states (30 atoms, 3×3×3 k-mesh, 245-point k-mesh for the density of states, spin-polarised): 67 s on 16 vCPUs (Intel Xeon)."]}}